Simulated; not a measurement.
{"material": "amorphous Sb₂Se₃", "nominal_atomic_percent": {"Sb": 40.0, "Se": 60.0}, "how_its_cells_were_made": "A learned potential (a NEP) cooled 6 melts of about 100 atoms (starting temperature 1200 K) at 0.7 to 2.1 K/ps, under 0.3 GPa, and another, PET-MAD, annealed them. VASP, in r²SCAN+rVV10 without spin, then relaxed each glass's atoms and volume at 0 K. The melts were cooled under a load, which was chosen to bring six trial glasses near their measured densities. So fast a quench leaves more disorder than a real glass has, and the composition may really crystallise or unmix.", "cell": "Number 5 of 6. One cell's values scatter about the glass's.", "atoms_in_the_cell": {"Sb": 40, "Se": 60}, "structure": {"method": "A learned potential's quench, last relaxed in r²SCAN+rVV10 by our DFT code.", "cubic_cell_side_angstrom": 14.547, "positions_angstrom": {"Sb": [[13.95, 5.45, 2.7], [1.52, 2.47, 12.58], [1.9, 8.87, 0.72], [9.84, 13.02, 5.99], [10.4, 3.6, 5.5], [12.41, 3.06, 0.44], [7.75, 2.4, 5.31], [13.33, 1.28, 6.7], [2.09, 0.59, 5.39], [11.7, 9.77, 14.33], [9.82, 6.34, 13.7], [4.11, 12.39, 0.24], [0.73, 8.57, 4.08], [10.11, 14.54, 1.42], [9.6, 1.88, 10.61], [7.03, 3.43, 13.41], [14.16, 13.72, 13.5], [4.41, 4.49, 3.65], [4.87, 12.64, 7.67], [4.39, 1.67, 1.17], [13.6, 0.91, 3.04], [1.09, 11.15, 7.57], [3.06, 3.8, 7.21], [9.61, 12.74, 10.48], [5.06, 6.32, 14.32], [3.83, 7.07, 8.73], [6.03, 0.11, 11.03], [4.71, 8.93, 3.31], [10.6, 9.32, 8.02], [13.66, 12.78, 9.94], [7.93, 6.36, 7.21], [8.22, 10.02, 1.04], [6.86, 13.71, 2.97], [0.22, 5.6, 8.01], [7.81, 9.49, 4.94], [2.1, 10.79, 11.72], [6.68, 9.25, 9.75], [11.53, 5.13, 9.75], [11.67, 9.94, 4.25], [14.43, 6.28, 13.03]], "Se": [[14.01, 10.65, 3.21], [7.63, 1.75, 2.76], [4.29, 14.32, 2.99], [6.52, 13.33, 0.22], [1.52, 8.82, 6.55], [9.81, 11.55, 14.14], [7.71, 10.22, 11.94], [7.03, 4.92, 0.98], [0.99, 11.05, 14.19], [3.06, 12.74, 5.76], [6.13, 8.19, 6.5], [8.37, 5.09, 11.86], [8.95, 14.45, 12.29], [3.32, 10.76, 8.92], [4.62, 9.77, 0.78], [1.08, 0.83, 7.82], [10.29, 8.52, 1.65], [11.21, 8.11, 12.33], [5.83, 11.12, 4.34], [1.02, 4.32, 14.35], [12.33, 10.83, 6.59], [13.61, 1.5, 12.41], [9.91, 11.86, 3.59], [3.56, 6.38, 1.95], [7.07, 12.63, 9.8], [12.54, 13.49, 1.19], [7.0, 7.8, 2.89], [10.11, 2.1, 14.41], [1.37, 13.3, 11.14], [13.25, 7.03, 4.63], [4.17, 0.11, 9.12], [12.8, 7.17, 8.75], [7.64, 8.41, 13.5], [2.75, 5.6, 5.28], [2.42, 7.63, 13.1], [9.84, 3.94, 8.12], [8.65, 7.56, 9.53], [13.85, 7.42, 0.79], [7.46, 14.1, 5.9], [4.57, 4.18, 12.88], [7.18, 2.1, 9.75], [11.54, 4.84, 2.22], [4.35, 2.04, 5.87], [12.31, 12.43, 12.16], [14.25, 2.96, 4.96], [2.36, 0.67, 14.32], [8.47, 4.98, 4.47], [10.49, 0.08, 8.9], [8.66, 11.07, 7.37], [13.62, 3.61, 9.28], [14.13, 10.27, 9.67], [5.03, 7.65, 10.92], [11.06, 1.26, 3.5], [13.76, 13.77, 5.04], [5.11, 4.79, 8.44], [12.04, 4.68, 13.0], [1.79, 6.06, 10.03], [10.05, 7.57, 6.12], [2.63, 2.97, 2.54], [4.46, 11.76, 12.32]]}}, "density": {"method": "The volume that VASP's r²SCAN+rVV10 gave after the learned potential's quench.", "known_error": "It was about 4% under the measured density in 32 chalcogenide glasses and films.", "g_per_cm3": 5.18}, "thermal_conductivity": {"method": "Calculated by the harmonic theory of Allen and Feldman, in r²SCAN+rVV10 without spin, by our plane-wave PAW DFT code. That relaxed the cell's atoms again at its volume, to 0.003 eV/Å, and found its force constants by perturbation theory, at 300 eV and Γ. They were interpolated to 4×4×4 wavevectors, with the long-ranged forces of the Born charges. A mode's diffusivity sums its couplings to the others by the heat flux, and we gave that sum's delta function a Gaussian's standard deviation of 0.33 meV, which is four spacings of the lower half of the modes. The modes have Bose–Einstein statistics, and the structure is frozen at every temperature. Anharmonicity, the long free paths of sound waves, any electrons' heat and a film's interfaces are left out.", "known_error": "It usually reads low, and it failed its check on changes. For about 35 chalcogenide glasses and films at room temperature, it gave a median of about 0.75 of the measured value, and 0.6 to 1.15 for eight in ten. Most bulk selenides read about 0.7, as did Ge₂Sb₂Te₅, the best-measured film, while one laboratory's films and two Te-rich glasses mostly read high. It followed the changes among bulk Ge–Ga–Se glasses, but among like tellurides it did worse than assuming none. Other temperatures are unchecked, and many such glasses soften or crystallise below 600 K.", "at_300_k_w_per_m_k": 0.173, "along_x_y_and_z_at_300_k_w_per_m_k": [0.178, 0.179, 0.163], "by_temperature_w_per_m_k": {"100 K": 0.153, "150 K": 0.165, "200 K": 0.17, "250 K": 0.172, "300 K": 0.173, "400 K": 0.175, "500 K": 0.175, "600 K": 0.176}}, "dielectric_response": {"method": "Perturbation theory in r²SCAN+rVV10 by our DFT code, on one shifted k-point, with the ions' part from the harmonic modes at Γ. One soft mode can dominate that part in a cell.", "known_error": "These weren't checked against measurements, and defect levels in a quenched cell's gap can inflate them. In 99 chalcogenide cells the electronic constant was a median 6% above that of a method in VASP, and the static one 9%.", "electronic_dielectric_constant": 10.4, "static_dielectric_constant": 28.1, "mean_born_charges_e": {"Sb": 3.1, "Se": -2.07}}, "notes_on_the_results": {"remarks": ["1 of the 6 melts showed Bragg peaks at first, and ended amorphous only when cooled again, faster."]}, "run_times": ["r²SCAN+rVV10 relaxation, perturbation theory with a field and Allen–Feldman sums in our DFT code (100 atoms): 1,435 s on 16 vCPUs (AMD EPYC)."]}